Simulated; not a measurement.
{"formula": "Sc3Mg2Zr3", "space_group": "Immm", "property": "relaxed structure and formation energy", "method": {"name": "r²SCAN", "program": "dft", "known_error": "On alloys and other crystals with few anions or none in our tests, it missed measured formation enthalpies by 0.05 eV per atom and volumes by 1.5% on average. Its competing phases and elements may have used any of our builds. Put on one zero, their energies agreed within 0.13 meV per atom in nine of ten, but about one magnetic run in fifty ended in another state."}, "notes": ["A learned potential took the relaxation's first steps, and DFT finished it. No distortion of lower symmetry was looked for, except any that an order of spins or orbitals brings, so the crystal may be unstable against one.", "The hull is built from a list of measured and predicted phases of these elements, in the same method. Most of those were relaxed by a learned potential and then loosely by DFT, which in a few left the potential's cell as it was.", "In our tests the cohesive energies of 22 transition metals missed by 0.4 eV per atom on average, and a compound carries its elements' errors in proportion.", "The states at the Fermi level are averaged over about 0.1 eV.", "A label such as Sc1 counts that element's sites, in the structure's order.", "The formation energy is relative to hcp Sc (ferromagnetic in r²SCAN, unlike the real metal; the moments lower that metal by about 40 meV per Sc atom), hcp Mg and ω-Zr (lower in r²SCAN than its usual form).", "Our list of phases has no other structure of this formula, so none was compared.", "r²SCAN can give a metal moments that are too large, or that the real one lacks, and can choose the wrong order."], "structure": {"cell": {"a": 4.557, "b": 4.617, "c": 17.881}, "sites": [["Sc", "2a", 0, 0, 0], ["Sc", "4j", 0.5, 0, 0.1258], ["Mg", "4i", 0, 0, 0.2498], ["Zr", "2c", 0.5, 0.5, 0], ["Zr", "4j", 0.5, 0, 0.378]], "relaxed_in": "r²SCAN", "before_relaxation": {"source": "a calculated one from the Alexandria database", "space_group": "Immm", "cell": {"a": 4.552, "b": 4.594, "c": 17.757}, "sites": [["Sc", "2a", 0, 0, 0], ["Sc", "4j", 0.5, 0, 0.1259], ["Mg", "4i", 0, 0, 0.2499], ["Zr", "2c", 0.5, 0.5, 0], ["Zr", "4j", 0.5, 0, 0.3789]]}}, "values": {"formation_energy_eV_per_atom": 0.013, "energy_above_hull_meV_per_atom": 47, "cohesive_energy_eV_per_atom": 4.06, "band_gap_eV": 0.0, "states_at_fermi_level_per_eV_per_atom": 0.6, "unenhanced_sommerfeld_coefficient_mJ_per_K2_per_mol_of_atoms": 1.41, "density_g_per_cm3": 4.04, "volume_Å3_per_atom": 23.51, "magnetic_order": "antiferromagnetic", "kind_of_order_is_decided_in_this_method": true, "net_moment_μB_per_formula_unit": 0.0, "dimensions_of_bonding": 3, "is_polar": false, "nearest_neighbours_Å": {"Zr–Zr": 3.15, "Sc–Mg": 3.18, "Sc–Zr": 3.18}, "neighbours": {"Sc1": "8 Zr (4 at 3.18 and 4 at 3.24 Å) and 4 Sc at 3.20 Å [cuboctahedron]", "Sc2": "4 Mg (2 at 3.18 and 2 at 3.21 Å), 2 Sc at 3.20 Å and 6 Zr (2 at 3.22 and 4 at 3.24 Å) [cuboctahedron]", "Mg": "4 Sc (2 at 3.18 and 2 at 3.21 Å), 4 Zr (2 at 3.23 and 2 at 3.25 Å) and 4 Mg at 3.24 Å [cuboctahedron]", "Zr1": "4 Zr at 3.15 Å and 8 Sc (4 at 3.22 and 4 at 3.24 Å) [cuboctahedron]", "Zr2": "2 Zr at 3.15 Å, 6 Sc (2 at 3.18 and 4 at 3.24 Å) and 4 Mg (2 at 3.23 and 2 at 3.25 Å) [cuboctahedron]"}, "lowest_mixture_of_other_formulas": [{"formula": "Sc2MgZr", "space_group": "P4/mmm", "share_of_atoms": 0.609, "formation_energy_eV_per_atom": -0.032, "structure_is_from": "OQMD"}, {"formula": "ScZr8", "space_group": "P6/mmm", "share_of_atoms": 0.196, "formation_energy_eV_per_atom": -0.02, "structure_is_by_analogy": true}, {"formula": "ScMg2Zr", "space_group": "P4mm", "share_of_atoms": 0.196, "formation_energy_eV_per_atom": -0.057, "structure_is_from": "Alexandria"}], "energy_above_that_mixture_meV_per_atom": 47}, "run_times": {"relaxation_and_ground_state": ["The learned potential PET-MAD, first guess at the structure, which DFT may not use (8 atoms): 13 s on 4 vCPUs (AMD EPYC).", "r²SCAN single point, 8 runs (8 atoms): from 8 s (160 k-points, light settings) to 24 s (160 k-points, spin-polarised, light settings) on 4 vCPUs (AMD EPYC), summing to 2.1 min.", "r²SCAN single point, 10 runs (spin-polarised): from 15 s (16 atoms, 80 k-points, light settings) to 49 s (16 atoms, 288 k-points) on 16 vCPUs (AMD EPYC), summing to 4.4 min.", "r²SCAN relaxation, 2 runs (spin-polarised): 15 s (8 atoms, 240 k-points, 5 steps) and 78 s (16 atoms, 288 k-points, 4 steps) on 16 vCPUs (AMD EPYC).", "r²SCAN single point with band energies (16 atoms, 288 k-points, bands at 204 k-points, spin-polarised): 72 s on 16 vCPUs (AMD EPYC).", "Together these used 2.1 vCPU-hours."]}}